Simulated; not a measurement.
{"formula": "Ba4SrCa3", "space_group": "Pmn2_1", "property": "magnetic moments under pressure", "method": {"name": "r²SCAN, from cells of slightly less and more volume with the shape and atoms relaxed, at 0 K", "program": "dft", "known_error": "In our tests of r²SCAN on three strongly magnetic metals, the net moment's fall with pressure was within 12% of the measured one in two of them, but three times too small in YFe₂, and in 29 crystals whose d ln m/d ln V was 1 or more, another meta-GGA found no magnetic order in half, and typically differed by a factor of two in the rest."}, "caution": "The crystal's structure or ground state is in some doubt; see the notes after the results.", "values": {"log_moment_slope_with_log_volume": -0.14, "hydrostatic_bulk_modulus_GPa": 11.1}, "structure": {"cell": {"a": 13.807, "b": 8.681, "c": 7.435}, "sites": [["Ba", "2a", 0, 0.1166, 0], ["Ba", "2a", 0, 0.6356, 0.0158], ["Ba", "4b", 0.2448, 0.6354, 0.6622], ["Sr", "2a", 0, 0.3675, 0.5113], ["Ca", "2a", 0, 0.8842, 0.4948], ["Ca", "4b", 0.2452, 0.1171, 0.6667]], "relaxed_in": "r²SCAN", "starting_structure": "a calculated one from the Alexandria database"}, "ground_state": {"method": "r²SCAN", "program": "dft", "energy_above_hull_meV_per_atom": 0, "magnetic_order": "ferrimagnetic", "kind_of_order_is_decided_in_this_method": false}, "notes_on_the_results": {"notes": ["With 2% less and more volume (steps of 0.02 in ln V), and the shape and atoms relaxed, in the same magnetic order, the pressure changes by +0.23 and −0.22 GPa, which is a bulk modulus of 11.1 GPa. Each 1% of volume changes a by 0.38%, b by 0.33% and c by 0.29%.", "The integral of the spin density's size, which is 0.64 μB per atom, changes by +0.27% when squeezed and by −0.30% when stretched, so d ln m/d ln V is −0.14. The net moment changes by −0.001 and −0.001 μB per formula unit.", "The remaining notes are on the crystal's structure and ground state.", "The magnetic order is undecided, since a rougher run with opposed spins, which are slight within the atomic spheres, ended near or below parallel spins and wasn't followed up. DFT often gives a metal weak moments that the real one lacks, so this one's may not be real."]}, "run_times": {"this_property": ["r²SCAN relaxation in a fixed cell, 6 runs (16 atoms, 108 k-points, spin-polarised): from 2.7 min to 6.8 min (both of those: 3 steps) on 16 vCPUs, summing to 25 min."]}}